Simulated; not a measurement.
{"formula": "LiVH4P4O14", "space_group": "P-1", "property": "magnetic ground state among collinear orders", "method": {"name": "r²SCAN+U+rVV10 (U = 1 eV on V)", "program": "dft", "known_error": "On oxides and halides with a U in our tests, it told rightly whether a magnet has a net moment or is an antiferromagnet in 158 of 184, missed measured ordered moments by 0.3 μB on average, and gave an order to 10 of 11 that really have none. Its competing phases and elements may have used any of our builds. Put on one zero, their energies agreed within 0.13 meV per atom in nine of ten, but about one magnetic run in fifty ended in another state."}, "notes": ["The moments are spins alone, and a site's is that within a sphere whose radius is about 0.4 of its atom's shortest bond.", "In our tests on oxides, the gap in r²SCAN with a U missed measured ones by 0.5 eV on average, and was about as often too wide as too narrow."], "caution": "Some of these results are doubtful; see the notes after them.", "structure": {"cell": {"a": 5.303, "b": 6.994, "c": 7.504, "alpha": 87.26, "beta": 80.33, "gamma": 65.51}, "sites": [["Li", "1a", 0, 0, 0], ["V", "1c", 0, 0.5, 0], ["H", "2i", 0.0415, 0.8189, 0.445], ["H", "2i", 0.3334, 0.0585, 0.6735], ["P", "2i", 0.3332, 0.2468, 0.3174], ["P", "2i", 0.3647, 0.6577, 0.226], ["O", "2i", 0.1246, 0.2922, 0.1891], ["O", "2i", 0.1692, 0.695, 0.0887], ["O", "2i", 0.2254, 0.2159, 0.5085], ["O", "2i", 0.2249, 0.8233, 0.3827], ["O", "2i", 0.3585, 0.3365, 0.848], ["O", "2i", 0.4254, 0.4366, 0.3155], ["O", "2i", 0.3818, 0.9395, 0.7597]], "relaxed_in": "r²SCAN+U+rVV10 (U = 1 eV on V)", "starting_structure": "a calculated one from the Materials Project"}, "values": {"magnetic_order": "antiferromagnetic", "kind_of_order_is_decided_in_this_method": true, "net_moment_μB_per_formula_unit": 0.0, "site_moments_μB": {"V": [1.54, -1.54]}, "list_of_orders": [{"order": "the ground state's order (spins opposed in all of the V–V pairs at 5.30 Å, all at 6.80 Å and none at 7.50 Å)", "energy_meV_per_magnetic_atom": -1.0}, {"order": "spins opposed in all of the V–V pairs at 5.30 Å, none at 6.80 Å and none at 7.50 Å", "energy_meV_per_magnetic_atom": -1.0}, {"order": "spins opposed in all of the V–V pairs at 5.30 Å, none at 6.80 Å and all at 7.50 Å", "energy_meV_per_magnetic_atom": -1.0}, {"order": "spins opposed in all of the V–V pairs at 5.30 Å, all at 6.80 Å and all at 7.50 Å", "energy_meV_per_magnetic_atom": -1.0}, {"order": "parallel spins", "energy_meV_per_magnetic_atom": 0}]}, "ground_state": {"method": "r²SCAN+U+rVV10", "program": "dft", "energy_above_hull_meV_per_atom": 13}, "notes_on_the_results": {"notes": ["By their coarse meshes of k-points, the list's energies can be several meV off.", "The crystal's relaxation moved far from the starting structure.", "Spins are opposed in all of the V–V pairs at 5.30 Å and in all at 6.80 Å. The spins form alternating (100) layers, 4.8 Å apart.", "This is the lowest state found from 13 collinear starts. The list's distances and energies, per V, are from rougher runs with fewer k-points, on the structure relaxed from parallel spins. With the full k-points, and relaxed only where that promised a gain, this state lies 1.0 meV per V below parallel spins. Relaxing this order promised next to no gain, so its structure is the one to which the parallel start relaxed. The list leaves out further states, from 0.0 up.", "The electrons with a U may settle in several states, and this is the lowest that a search found in this cell."]}}